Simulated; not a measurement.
{"formula": "Cd4SeS3", "space_group": "R3m", "property": "Seebeck coefficient against doping and temperature", "of": {"carriers": "electrons"}, "method": {"name": "Boltzmann equation at a constant relaxation time, on r²SCAN's bands with spin–orbit coupling and without rVV10", "program": "The DFT code and BoltzTraP2 26.3.1", "known_error": "In our only tests with gaps over 1 eV in r²SCAN, on three oxides and TiCoSb, whose gaps reach 2.2 eV, it fell short of all 14 measured coefficients, typically by a third. Our checks add no k-points between the lines that a note describes, so a value can occasionally be off by several times what they show, above all where many bands cross near an edge, as in a supercell."}, "notes": ["Each mass is that of one parabolic band with as many electrons and the same conductivity or Seebeck coefficient.", "The values without an axis are for grains of all orientations side by side.", "While one sign of carrier conducts, the coefficient depends on how the relaxation time changes with energy, and not on its length. The second set of values has scattering in proportion to the density of states, which in doped crystals missed measurements by more, nearly always falling short, and sometimes had the wrong sign.", "The highest power factor is sought among the dopings of 10¹⁷ to 10²¹ per cm³ that give the coefficient the carriers' own sign, and leave the Fermi level within 0.5 eV of the gap.", "Doping only moves the Fermi level in the static crystal's bands, which is crude at 10²¹ per cm³. Phonon drag and polarons are left out, and whether the crystal can be so doped or so heated isn't calculated.", "The remaining notes are on the crystal's structure and ground state.", "The gap in r²SCAN+rVV10 is typically 20 to 30% too narrow, by our tests."], "caution": "Some of these results are doubtful; see the notes after them.", "structure": {"cell": {"a": 4.179, "c": 40.993}, "sites": [["Cd", "3a", 0, 0, 0], ["Cd", "3a", 0, 0, 0.2447], ["Cd", "3a", 0, 0, 0.4964], ["Cd", "3a", 0, 0, 0.7481], ["Se", "3a", 0, 0, 0.3091], ["S", "3a", 0, 0, 0.0617], ["S", "3a", 0, 0, 0.5582], ["S", "3a", 0, 0, 0.8099]], "relaxed_in": "r²SCAN+rVV10", "starting_structure": "a calculated one from the Alexandria database"}, "values": {"net_doping_per_cm3": [1e+18, 1e+19, 1e+20, 1e+21], "seebeck_coefficient_microvolt_per_K": {"300 K": [-246, -90, -25, null], "600 K": [-338, -158, -50, null], "900 K": [-395, -207, -74, null]}, "seebeck_coefficient_with_scattering_by_density_of_states_microvolt_per_K": {"300 K": [-198, -54, -7, null], "600 K": [-282, -107, -16, null], "900 K": [-333, -148, -27, null]}, "seebeck_coefficient_by_axis_microvolt_per_K": {"a": {"300 K": [-246, -90, -25, null], "600 K": [-337, -158, -50, null], "900 K": [-394, -207, -75, null]}, "c": {"300 K": [-247, -90, -25, null], "600 K": [-338, -158, -50, null], "900 K": [-395, -208, -74, null]}}, "conductivity_over_relaxation_time_1e18_per_ohm_m_s": {"300 K": [0.19, 1.7, 12, null], "600 K": [0.17, 1.6, 12, null], "900 K": [0.16, 1.5, 12, null]}, "conductivity_over_relaxation_time_by_axis_1e18_per_ohm_m_s": {"a": {"300 K": [0.19, 1.7, 12, null], "600 K": [0.17, 1.6, 12, null], "900 K": [0.16, 1.5, 12, null]}, "c": {"300 K": [0.18, 1.7, 12, null], "600 K": [0.17, 1.6, 12, null], "900 K": [0.16, 1.5, 12, null]}}, "undoped_seebeck_coefficient_microvolt_per_K": {"600 K": -692, "900 K": -492}, "undoped_seebeck_coefficient_with_scattering_by_density_of_states_microvolt_per_K": {"600 K": -936, "900 K": -631}, "undoped_seebeck_coefficient_by_axis_microvolt_per_K": {"a": {"600 K": -566, "900 K": -408}, "c": {"600 K": -1012, "900 K": -697}}, "undoped_conductivity_over_relaxation_time_1e18_per_ohm_m_s": {"600 K": 7.4e-05, "900 K": 0.0047}, "undoped_conductivity_over_relaxation_time_by_axis_1e18_per_ohm_m_s": {"a": {"600 K": 7.9e-05, "900 K": 0.005}, "c": {"600 K": 6.3e-05, "900 K": 0.0041}}, "undoped_carriers_of_each_sign_per_cm3": {"600 K": 370000000000000.0, "900 K": 2.6e+16}, "fermi_level_above_the_conduction_band_bottom_eV": {"300 K": [0.0, 0.11, 0.43, null], "600 K": [-0.07, 0.08, 0.42, null], "900 K": [-0.16, 0.04, 0.4, null]}, "conductivity_mass_in_electron_masses": {"300 K": [0.15, 0.17, 0.23, null], "600 K": [0.17, 0.18, 0.24, null], "900 K": [0.18, 0.19, 0.24, null]}, "seebeck_mass_in_electron_masses": {"300 K": [0.14, 0.15, 0.18, null], "600 K": [0.15, 0.15, 0.18, null], "900 K": [0.15, 0.16, 0.18, null]}, "highest_power_factor_over_relaxation_time_1e10_W_per_m_K2_s": {"300 K": 1.5, "600 K": 4.1, "900 K": 7.3}, "doping_at_that_power_factor_per_cm3": {"300 K": 5e+18, "600 K": 1e+19, "900 K": 3e+19}, "seebeck_coefficient_at_that_power_factor_microvolt_per_K": {"300 K": -131, "600 K": -135, "900 K": -134}, "gap_of_these_bands_eV": 1.11}, "ground_state": {"method": "r²SCAN+rVV10", "program": "dft", "energy_above_hull_meV_per_atom": 7, "magnetic_order": "none"}, "notes_on_the_results": {"notes": ["The bands have a gap of 1.11 eV, against a gap of 1.21 eV without spin–orbit coupling.", "The sums count the calculated bands' states within 1.2 eV of the band edges, with BoltzTraP2's limit on the Fermi function's argument (fd._FD_XMAX) set to 60. For the second set, our script finds the mean squared velocity at each energy in bins of 0.005 meV, on up to eight randomly shifted k-meshes.", "BoltzTraP2 interpolated the bands from 444 k-points that symmetry leaves distinct, and misses further points near the edges by about 1 meV. The crystal's lattice planes lie up to 13.7 Å apart, so each k-point near a band edge was put on a line of 16 across the zone, at right angles to those planes. As a check, the sums were repeated with lines of half as many, and with a Fourier series that is smoother from one line to the next, each time with other random shifts. That changes the given tables of Seebeck coefficients and conductivities by 2% or less, with a coefficient's size taken as at least 86 μV/K and at most 500.", "The undoped values hang on the gap, and the coefficient above all on the assumption that electrons and holes have the same relaxation time. At 600 and 900 K they hold only for a perfect crystal, since a real one's defects can outnumber so few carriers. At 300 K so few carriers cross the gap that they aren't given.", "A null Seebeck coefficient at one doping is where the Fermi level would lie over 0.5 eV beyond the gap, which wasn't calculated.", "The remaining notes are on the crystal's structure and ground state.", "Another structure of this formula, one from Alexandria in space group Pmn2_1, lies 5 meV per atom below the crystal."]}, "run_times": {"this_property": ["r²SCAN single point, 2 runs (8 atoms): 6 s (64 k-points) and 13 s (196 k-points) on 4 vCPUs (AMD EPYC).", "r²SCAN single point with band energies, 2 runs (8 atoms, 64 k-points): 8 s (bands at 7 k-points) and 15 s (bands at 41 k-points) on 4 vCPUs (AMD EPYC).", "r²SCAN+SOC single point with band energies, 3 runs (8 atoms, 64 k-points): from 14 s (bands at 24 k-points) to 23 s (bands at 27 k-points) on 16 vCPUs (AMD EPYC), summing to 55 s.", "r²SCAN+SOC single point with band energies, 3 runs (8 atoms, 64 k-points): from 19 s (bands at 3 k-points) to 4.2 min (bands at 189 k-points) on 4 vCPUs, summing to 8.6 min.", "BoltzTraP2, band interpolation and Boltzmann transport, 3 runs (8 atoms, 22 bands): from 18 s (232 irreducible k-points) to 21 s (444 irreducible k-points) on 4 vCPUs (AMD EPYC), summing to 59 s.", "Together these used 56 vCPU-minutes."]}}